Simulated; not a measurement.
{"formula": "Ag2PbNpCl8", "space_group": "P-1", "property": "Mössbauer parameters", "of": {"nucleus": "237Np"}, "method": {"name": "r²SCAN", "program": "dft", "known_error": "In our tests its isomer shifts missed 6 measured ones by 6 mm/s on average, of a range of 92."}, "notes": ["The parameters are for atoms at rest. They are calculated with harder PAW data than usual. Velocities are for the γ ray of 59.54 keV. They are calculated without the U, on the structure and in the magnetic order that r²SCAN+U gave. The coupling is eQVzz, for the ground level's tabulated quadrupole moment Q of +3886 mb (Stone, IAEA, INDC(NDS)-0833, 2021).", "The isomer shift is against NpAl₂, from the density at the nucleus by a straight line that is fitted to the measured shifts of 6 sites. So few sites, of which only one is in a metal, make the known error itself unsure. The one of Np(VI) was missed by 16 mm/s when it was left out of the fit. We haven't compared this nucleus's calculated couplings with measured ones.", "Spin–orbit coupling is left out, which can move the gradients at and beside Pb and Np. In our tests it moved some heavy elements' by next to nothing, and Bi's in Bi₂Se₃ by over half.", "The gradients are those of the magnetic state, whose order, uneven filling of the orbitals or slight distortion can give a site a gradient or an asymmetry that the structure's symmetry forbids.", "The remaining notes are on the crystal's structure and ground state.", "The ground state's moments on neptunium are the spins alone, without the orbital moments that spin–orbit coupling brings. The real moments on neptunium, and their order, may be quite different, or they may vanish.", "r²SCAN+U can choose the wrong magnetic order, or give one to a crystal that really has none."], "caution": "The crystal's structure or ground state is in some doubt; see the notes after the results.", "structure": {"cell": {"a": 6.582, "b": 6.631, "c": 8.55, "alpha": 106.83, "beta": 89.4, "gamma": 100.58}, "sites": [["Ag", "2i", 0.4995, 0.6807, 0.1995], ["Pb", "1a", 0, 0, 0], ["Np", "1b", 0, 0, 0.5], ["Cl", "2i", 0.0921, 0.742, 0.2154], ["Cl", "2i", 0.1309, 0.7813, 0.6754], ["Cl", "2i", 0.3656, 0.2337, 0.5127], ["Cl", "2i", 0.4026, 0.256, 0.0703]], "relaxed_in": "r²SCAN+U (U = 1 eV on Np)", "starting_structure": "a calculated one from the Alexandria database"}, "values": {"sites": {"Np": {"isomer_shift_mm_per_s": -3, "quadrupole_coupling_mm_per_s": null}}}, "ground_state": {"method": "r²SCAN+U", "program": "dft", "energy_above_hull_meV_per_atom": 37, "magnetic_order": "ferromagnetic", "kind_of_order_is_decided_in_this_method": false}, "notes_on_the_results": {"notes": ["At Np the calculation gives a quadrupole coupling eQVzz of +29.91 mm/s, from Vzz = +15.3 at 87° to its shortest bond (to Cl) and η = 0.61, with Vzz in 10²¹ V/m².", "No quadrupole coupling is given as a value, since the f shell may be partly filled, and this calculation can't be relied on for which of its orbitals are filled.", "No hyperfine field is given, since at Np it usually comes mostly from the 5f electrons' orbital moment, which needs spin–orbit coupling.", "The remaining notes are on the crystal's structure and ground state.", "The magnetic order is undecided, since the lowest states are too close to rank with confidence.", "The gap depends on the order: in r²SCAN+U and on the same k-points, another state, with opposed spins and no net moment, has a gap that is 0.06 eV wider.", "The electrons with a U may settle in several states, and this is the lowest that a search found in this cell."]}, "run_times": {"this_property": ["r²SCAN single point, 2 runs (12 atoms, spin-polarised): 24 s (36 k-points) and 53 s (120 k-points) on 16 vCPUs (Intel Xeon).", "r²SCAN single point with electric field gradients (12 atoms, 120 k-points, spin-polarised, 800 eV cutoff): 2.8 min on 16 vCPUs (Intel Xeon).", "Together these used 65 vCPU-minutes."]}}